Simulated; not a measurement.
{"formula": "Ba3MgGeN4", "space_group": "Pnna", "property": "effective masses", "method": {"name": "r²SCAN without spin–orbit coupling or phonons, as the bare bands' conductivity masses, averaged over each edge's carriers at 300 K", "program": "The DFT code and BoltzTraP2 26.3.1", "known_error": "In our tests against HSE06 with spin–orbit coupling, r²SCAN's mean masses were 8% off for the electrons of 12 semiconductors and 13% off for the holes of nine, which were mostly too light."}, "notes": ["A carrier's mass is the harmonic mean over directions.", "The distance to the next band is the least at one k-point, among the states within 0.1 eV of the edge.", "Coordinates of k are in the reciprocal axes of the conventional cell.", "The remaining notes are on the crystal's structure and ground state.", "The gap in r²SCAN is typically 20 to 30% too narrow, by our tests."], "structure": {"cell": {"a": 6.217, "b": 10.576, "c": 10.141}, "sites": [["Ba", "4c", 0.25, 0, 0.0904], ["Ba", "8e", 0.1147, 0.1558, 0.41], ["Mg", "4d", 0.6618, 0.25, 0.25], ["Ge", "4c", 0.25, 0, 0.7666], ["N", "8e", 0.0282, 0.0838, 0.6661], ["N", "8e", 0.1315, 0.6352, 0.6334]], "relaxed_in": "r²SCAN", "starting_structure": "a calculated one from the Materials Project"}, "values": {"electron_mass_mₑ": 0.46, "electron_masses_by_direction_mₑ": {"along b": 0.33, "along c": 0.45, "along a": 0.82}, "electron_density_of_states_mass_mₑ": 0.47, "effective_density_of_conduction_states_at_300_K_per_cm3": 8e+18, "conduction_bottom_at": "Γ", "distance_to_the_next_conduction_band_eV": 0.33, "hole_mass_mₑ": 1.6, "hole_masses_by_direction_mₑ": {"along c": 0.87, "along a": 1.6, "along b": 8.6}, "hole_density_of_states_mass_mₑ": 3.3, "effective_density_of_valence_states_at_300_K_per_cm3": 1.5e+20, "valence_top_at": "zone-boundary point k = (0, 0.5, 0.5)", "distance_to_the_next_valence_band_eV": 0.0}, "ground_state": {"method": "r²SCAN", "program": "dft", "energy_above_hull_meV_per_atom": 0, "magnetic_order": "none"}, "notes_on_the_results": {"notes": ["Two bands meet at the valence top."]}, "run_times": {"this_property": ["r²SCAN single point with band energies, 6 runs (36 atoms, 16 k-points): from 13 s (bands at 24 k-points) to 75 s (bands at 320 k-points) on 16 vCPUs (AMD EPYC), summing to 5.1 min.", "r²SCAN single point with band energies (36 atoms, 16 k-points, bands at 1 k-point): 29 s on 4 vCPUs (AMD EPYC).", "BoltzTraP2, band interpolation and Boltzmann transport (36 atoms, 8 bands, 508 irreducible k-points): 10 s on 4 vCPUs (AMD EPYC).", "Together these used 84 vCPU-minutes."]}}